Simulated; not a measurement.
{"formula": "SeBr2", "space_group": "Fd-3m", "property": "plasma frequency and Fermi velocity", "method": {"name": "r²SCAN+rVV10", "program": "The DFT code and BoltzTraP2 26.3.1", "known_error": "In our tests on 28 metals, its plasma frequencies missed the measured ones by 13% in the median and were mostly too high, most of all in the magnets Fe and FeSn, at 1.7 and 2.6 times the measured."}, "notes": ["BoltzTraP2 interpolated the bands from 56 irreducible k-points. The sums over the Fermi surface are at 300 K, without spin–orbit coupling. The plasma frequency is Drude's, unscreened. All electrons are taken to have one mean free path λ, which isn't calculated. Correlations that make electrons heavier are left out."], "caution": "Some of these results are doubtful; see the notes after them.", "values": {"plasma_frequency_eV": 0.61, "rms_fermi_velocity_1e5_m_per_s": 2.75, "resistivity_times_mean_free_path_1e-16_ohm_m2": 544}, "structure": {"origin_choice": 2, "cell": {"a": 11.889}, "sites": [["Se", "8a", 0.125, 0.125, 0.125], ["Br", "16c", 0, 0, 0]], "relaxed_in": "r²SCAN+rVV10", "starting_structure": "a calculated one from the Open Quantum Materials Database"}, "ground_state": {"method": "r²SCAN+rVV10", "program": "dft", "energy_above_hull_meV_per_atom": 233, "magnetic_order": "none"}, "notes_on_the_results": {"notes": ["On their own k-mesh, these sums have 0.13 states per eV and atom at the Fermi level.", "In this method it has few carriers, whose number rests on a slight overlap of the bands, so these figures are only rough.", "The remaining notes are on the crystal's structure and ground state.", "Another structure of this formula, one from the Materials Project in space group P4_2/mnm, whose strongest bonds, judged by their lengths, form chains, lies 75 meV per atom below the crystal.", "In our runs, under 1% of the halogen-rich crystals that began from a measured structure were metals without moments. So the real crystal may distort, split its valences or take moments, and have a gap, though HSE06 seldom opened one in such a metal's own structure."]}, "run_times": {"this_property": ["r²SCAN+rVV10 single point with band energies, 2 runs (6 atoms, 5×5×5 k-mesh): 11 s (bands at 16 k-points) and 13 s (bands at 29 k-points) on 4 vCPUs (Intel Xeon).", "r²SCAN+rVV10 single point with band energies, 3 runs (6 atoms, 5×5×5 k-mesh): from 6 s (bands at 56 k-points) to 33 s (bands at 320 k-points) on 16 vCPUs (Intel Xeon), summing to 52 s.", "BoltzTraP2, band interpolation and Boltzmann transport, 3 runs (6 atoms, 3 bands): from 2 s (56 irreducible k-points) to 3 s (29 irreducible k-points) on 4 vCPUs (AMD EPYC), summing to 8 s.", "Together these used 16 vCPU-minutes."]}}